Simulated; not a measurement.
{"material": "amorphous SiO₂/largely crystalline HfO₂ with an oxide layer of 75% V and 25% Ta", "family": "dipole layers between amorphous silica and largely crystalline hafnia", "design": {"dopant": "Ta", "codopant": "V", "share": 75}, "added_cations_1e14_per_cm2": {"Ta": 1.81, "V": 5.44}, "method": "Learned potentials made this structure. NEP89 quenched the two films, and PET-MAD relaxed them, and then, with every mass set to 25 u, melted the middle of the stack at 5000 K, held it at 3200 K for 4.5 ps, cooled it to 1400 K in 9 ps and then to 100 K, and relaxed it. r²SCAN at 500 eV (PAW, Γ point, dipole correction) then relaxed it for up to 12 steps, towards 0.12 eV/Å. Atoms tagged 0 stayed where the potentials put them, and those tagged 2 moved as one body. The undoped stacks' and crystalline oxides' values were calculated beforehand in the DFT code, with the same PAW files. A threshold shift is the vacuum step of a blank, which is the same stack with a layer of HfO₂, less this stack's.", "check_against_measurements": "This method missed its check: for six elements, differences between mean shifts were 0.32 V off, where 0.25 was allowed and predicting no change gives 0.44. That supports a large change's direction, and not its size. The other quantities are unchecked. No measured shift was compared for V.", "limits": "There is no silicon channel, gate metal or fixed charge, and the layer was put at the interface by hand. The potentials have no explicit long-range electrostatics. PET-MAD's energies favour large dipoles more than r²SCAN's do, so it probably exaggerates differences between layers. The slab's free faces can set its gap. The melt's height is fixed by an assumed volume for each oxide, which the added thickness mostly repeats.", "note": "This is one small glass. Its step scatters from glass to glass by 0.6 to 1.2 V, depending on the layer, so only the mean of many is a prediction. A state's shares are as the DFT code divides it among the atoms, and another division would give other shares.", "zero_of_the_shifts": "The blank only adds HfO₂ to HfO₂, which should shift nothing, yet its vacuum step lies 0.26 ± 0.05 V from that of the stack with no layer, for an unknown cause. So the zero of these shifts is unsure by about that much, and those from the blank were mostly more negative than the measured ones.", "threshold_shift_of_all_cells_V": {"mean": -0.383, "standard_error": 0.068, "cells": 124, "mean_from_the_stack_with_no_layer": -0.123}, "r2SCAN": {"vacuum_step_hafnia_less_silica_eV": -1.479, "slab_gap_eV": 1.586, "highest_filled_state_shares": {"Si": 0.0, "O": 0.95, "Hf": 0.05, "V": 0.0, "Ta": 0.0}, "lowest_empty_state_shares": {"Si": 0.0, "O": 0.25, "Hf": 0.02, "V": 0.72, "Ta": 0.01}, "threshold_shift_V": -0.148, "largest_force_left_eV_per_angstrom": 0.069, "dopants": {"Ta": {"effective_coordination_number": 6.08, "oxygen_bond_angstrom": 2.001, "share_of_its_oxygens_on_Si": 0.23, "share_of_its_oxygens_on_Hf": 0.69}, "V": {"effective_coordination_number": 3.92, "oxygen_bond_angstrom": 1.737, "share_of_its_oxygens_on_Si": 0.18, "share_of_its_oxygens_on_Hf": 0.5}}, "Si_O_Si_bridges": 44, "oxygens_on_one_Si": 8, "O_O_bonds": 0}, "structure_from_the_learned_potentials": {"cell_angstrom": [10.5, 10.5, 30.0], "elements": "Si Si O O Si O O Si O Si Si Si O O O O Si Si O O O O Si O O O O O Si O Si O O O O O Si O Si O Si O O O O O O O O O Si O Si Si Si Si O Si O O O O O Si Si O O O O O O Si O O O O O O Hf O O O O O Hf O O Hf O Hf O O Hf O O O Hf Hf O Hf Hf O O Hf O O O O Hf Hf O Hf Hf Hf O O O O Hf O O O O O O O Hf O Hf Hf O O Hf O O O O Hf Hf Hf O Hf O O O V V O O O V O O O O O O O O O O O O Ta V O V Ta O O V O", "tags": "1001111011100101110100101010010110101001110001111110100011100001001110101122122121122222211111211212222112122221212111122211111121222121212111221111111111111111111111111111", "positions_angstrom": [[5.565, 4.285, 14.152], [10.06, 7.42, 6.32], [2.42, 7.739, 7.458], [3.669, 8.029, 9.748], [0.473, 0.159, 13.678], [0.639, 3.554, 9.405], [6.207, 5.506, 10.267], [6.4, 3.985, 6.866], [5.498, 10.25, 10.496], [2.435, 1.634, 11.931], [8.391, 2.3, 11.377], [7.18, 6.887, 6.014], [9.618, 8.591, 7.372], [0.731, 2.622, 19.318], [2.889, 2.609, 8.382], [0.696, 9.35, 9.797], [0.566, 3.583, 11.016], [7.489, 4.754, 9.614], [6.654, 5.325, 5.924], [0.103, 5.038, 11.529], [2.307, 5.9, 5.663], [6.117, 7.909, 5.283], [4.93, 5.049, 11.177], [0.992, 3.598, 6.857], [4.088, 4.204, 10.064], [8.722, 7.001, 5.454], [9.815, 7.622, 11.111], [6.251, 1.048, 8.43], [8.091, 9.01, 7.737], [5.288, 4.186, 12.516], [3.432, 8.661, 8.309], [2.02, 0.84, 10.59], [1.729, 1.085, 13.274], [0.709, 1.144, 8.304], [7.708, 3.448, 10.516], [4.889, 4.062, 7.436], [9.39, 6.096, 11.266], [2.571, 5.163, 8.137], [4.986, 8.916, 5.908], [1.816, 7.701, 11.595], [1.541, 0.108, 9.241], [8.8, 3.186, 18.753], [0.806, 8.001, 5.416], [0.138, 6.085, 7.081], [6.625, 2.439, 6.285], [5.876, 10.384, 13.085], [7.824, 0.941, 10.744], [8.345, 6.028, 12.5], [10.003, 2.399, 11.377], [8.744, 5.729, 9.825], [3.397, 7.757, 11.308], [2.778, 10.134, 8.301], [0.531, 8.628, 11.249], [1.266, 2.675, 8.191], [3.678, 4.028, 8.503], [6.469, 0.862, 6.806], [4.144, 6.384, 11.692], [4.771, 10.393, 11.922], [7.966, 2.437, 12.912], [7.447, 4.266, 8.066], [7.717, 10.283, 6.749], [4.834, 8.659, 7.514], [3.55, 8.438, 5.222], [6.826, 0.21, 9.714], [1.484, 5.181, 6.911], [7.299, 7.582, 7.499], [1.975, 3.175, 11.723], [7.727, 9.457, 9.228], [0.211, 9.682, 12.426], [5.354, 0.035, 5.881], [3.886, 9.063, 12.141], [2.321, 7.546, 5.844], [7.876, 6.145, 19.273], [6.488, 5.609, 14.342], [3.689, 4.402, 24.727], [6.135, 7.897, 24.775], [2.593, 1.008, 21.103], [6.454, 6.145, 22.963], [7.571, 0.897, 23.243], [7.758, 8.148, 20.872], [3.734, 6.142, 22.767], [5.451, 6.409, 19.096], [1.274, 8.32, 17.21], [8.988, 9.644, 22.766], [7.572, 4.396, 23.249], [8.942, 7.897, 24.724], [3.688, 0.898, 24.718], [2.323, 7.894, 23.245], [6.13, 0.892, 24.768], [4.032, 6.193, 20.686], [0.176, 9.551, 19.089], [5.11, 0.834, 21.118], [9.299, 9.65, 20.633], [6.229, 0.521, 17.489], [8.936, 0.899, 24.719], [5.575, 4.333, 17.518], [10.236, 2.798, 17.353], [10.236, 6.144, 24.352], [10.432, 0.843, 20.834], [2.323, 4.396, 23.249], [4.988, 9.643, 24.346], [6.453, 2.647, 22.961], [1.208, 9.645, 22.965], [3.819, 3.945, 16.882], [2.595, 4.383, 21.1], [6.133, 4.392, 24.778], [0.802, 0.876, 17.322], [8.982, 2.65, 22.767], [4.985, 6.143, 24.354], [2.32, 0.897, 23.247], [3.733, 2.653, 22.768], [9.449, 2.712, 20.664], [7.574, 7.894, 23.248], [4.11, 2.656, 20.596], [1.204, 6.144, 22.958], [7.145, 8.262, 17.991], [5.104, 7.826, 21.085], [0.233, 6.042, 19.083], [6.506, 0.763, 19.683], [8.94, 4.402, 24.724], [3.736, 9.642, 22.762], [1.203, 2.645, 22.957], [5.632, 9.45, 19.438], [7.404, 0.231, 15.21], [2.534, 7.78, 21.146], [0.048, 4.409, 20.866], [1.491, 0.634, 19.426], [6.306, 8.135, 14.87], [10.235, 9.644, 24.354], [6.559, 4.558, 19.261], [0.885, 7.893, 24.774], [0.879, 0.897, 24.776], [4.985, 2.645, 24.354], [7.959, 4.288, 21.072], [0.883, 4.393, 24.775], [5.916, 2.599, 19.459], [3.692, 7.896, 24.717], [4.057, 9.55, 20.73], [10.234, 2.646, 24.352], [9.294, 6.046, 20.634], [6.487, 3.064, 14.813], [1.336, 7.817, 19.424], [6.459, 9.644, 22.955], [8.982, 6.147, 22.766], [8.105, 8.629, 13.249], [4.4, 0.703, 17.265], [6.919, 9.445, 14.097], [4.192, 4.459, 14.983], [9.713, 1.01, 14.169], [3.694, 1.08, 18.818], [7.949, 10.39, 17.15], [2.645, 9.406, 19.3], [2.694, 6.166, 19.104], [3.731, 9.924, 16.616], [0.935, 9.756, 14.988], [9.276, 9.31, 16.623], [8.279, 10.377, 18.878], [3.938, 2.074, 16.324], [8.826, 6.694, 15.104], [4.014, 1.316, 12.079], [8.675, 1.378, 16.833], [7.925, 0.952, 21.102], [1.311, 4.12, 17.374], [8.189, 2.134, 14.758], [6.574, 7.756, 19.427], [5.174, 4.496, 20.8], [7.719, 6.803, 14.002], [1.526, 4.534, 19.378], [10.326, 7.85, 20.865], [9.34, 3.356, 15.586], [0.499, 9.656, 16.661], [3.244, 3.563, 18.903]]}, "structure_after_r2SCAN": {"cell_angstrom": [10.5, 10.5, 30.0], "elements": "Si Si O O Si O O Si O Si Si Si O O O O Si Si O O O O Si O O O O O Si O Si O O O O O Si O Si O Si O O O O O O O O O Si O Si Si Si Si O Si O O O O O Si Si O O O O O O Si O O O O O O Hf O O O O O Hf O O Hf O Hf O O Hf O O O Hf Hf O Hf Hf O O Hf O O O O Hf Hf O Hf Hf Hf O O O O Hf O O O O O O O Hf O Hf Hf O O Hf O O O O Hf Hf Hf O Hf O O O V V O O O V O O O O O O O O O O O O Ta V O V Ta O O V O", "tags": "1001111011100101110100101010010110101001110001111110100011100001001110101122122121122222211111211212222112122221212111122211111121222121212111221111111111111111111111111111", "positions_angstrom": [[5.517, 4.19, 14.133], [10.06, 7.42, 6.32], [2.42, 7.739, 7.458], [3.671, 8.023, 9.747], [0.398, 0.126, 13.65], [0.647, 3.537, 9.42], [6.208, 5.486, 10.272], [6.4, 3.985, 6.866], [5.432, 10.283, 10.446], [2.424, 1.581, 11.959], [8.363, 2.273, 11.376], [7.18, 6.887, 6.014], [9.618, 8.591, 7.372], [0.591, 2.715, 19.237], [2.889, 2.609, 8.382], [0.684, 9.34, 9.778], [0.566, 3.545, 11.03], [7.487, 4.731, 9.618], [6.654, 5.325, 5.924], [0.118, 5.002, 11.553], [2.307, 5.9, 5.663], [6.117, 7.909, 5.283], [4.927, 5.021, 11.17], [0.992, 3.598, 6.857], [4.085, 4.181, 10.06], [8.722, 7.001, 5.454], [9.825, 7.578, 11.101], [6.251, 1.048, 8.43], [8.091, 9.01, 7.737], [5.27, 4.139, 12.494], [3.432, 8.661, 8.309], [2.05, 0.794, 10.601], [1.642, 1.082, 13.282], [0.709, 1.144, 8.304], [7.686, 3.406, 10.491], [4.889, 4.062, 7.436], [9.404, 6.055, 11.281], [2.571, 5.163, 8.137], [4.986, 8.916, 5.908], [1.823, 7.709, 11.587], [1.538, 0.1, 9.238], [8.676, 3.254, 18.661], [0.806, 8.001, 5.416], [0.138, 6.085, 7.081], [6.625, 2.439, 6.285], [6.038, 10.278, 12.944], [7.812, 0.906, 10.744], [8.367, 5.985, 12.521], [9.978, 2.382, 11.383], [8.756, 5.68, 9.846], [3.404, 7.735, 11.304], [2.778, 10.134, 8.301], [0.524, 8.606, 11.222], [1.266, 2.675, 8.191], [3.678, 4.028, 8.503], [6.469, 0.862, 6.806], [4.133, 6.35, 11.682], [4.796, 10.348, 11.92], [7.895, 2.425, 12.897], [7.447, 4.266, 8.066], [7.717, 10.283, 6.749], [4.834, 8.659, 7.514], [3.55, 8.438, 5.222], [6.802, 0.198, 9.709], [1.484, 5.181, 6.911], [7.299, 7.582, 7.499], [1.978, 3.124, 11.728], [7.696, 9.438, 9.228], [0.179, 9.662, 12.386], [5.354, 0.035, 5.881], [3.94, 9.004, 12.161], [2.321, 7.546, 5.844], [7.757, 6.283, 19.175], [6.56, 5.415, 14.376], [3.608, 4.522, 24.652], [6.054, 8.017, 24.699], [2.514, 1.137, 21.023], [6.373, 6.265, 22.887], [7.49, 1.017, 23.167], [7.679, 8.25, 20.768], [3.652, 6.262, 22.691], [5.35, 6.581, 18.98], [1.227, 8.361, 17.191], [8.907, 9.764, 22.69], [7.491, 4.516, 23.173], [8.861, 8.017, 24.648], [3.607, 1.018, 24.642], [2.242, 8.014, 23.169], [6.049, 1.012, 24.692], [3.939, 6.319, 20.605], [0.096, 9.652, 19.022], [5.039, 0.961, 21.064], [9.238, 9.752, 20.583], [6.154, 0.649, 17.44], [8.855, 1.019, 24.644], [5.361, 4.468, 17.477], [10.117, 2.856, 17.264], [10.155, 6.265, 24.276], [10.356, 0.943, 20.778], [2.242, 4.516, 23.173], [4.907, 9.763, 24.271], [6.372, 2.767, 22.885], [1.127, 9.766, 22.889], [3.605, 4.085, 16.811], [2.499, 4.506, 21.021], [6.052, 4.512, 24.703], [0.736, 0.938, 17.252], [8.901, 2.77, 22.691], [4.904, 6.263, 24.279], [2.239, 1.017, 23.171], [3.652, 2.773, 22.692], [9.341, 2.809, 20.591], [7.493, 8.014, 23.172], [4.023, 2.772, 20.524], [1.123, 6.264, 22.882], [7.033, 8.456, 17.856], [5.045, 7.939, 20.993], [0.126, 6.144, 19.019], [6.422, 0.906, 19.628], [8.859, 4.522, 24.649], [3.655, 9.762, 22.686], [1.122, 2.765, 22.882], [5.577, 9.578, 19.392], [7.295, 0.09, 15.221], [2.464, 7.881, 21.067], [-0.053, 4.512, 20.796], [1.402, 0.745, 19.364], [6.264, 7.95, 14.709], [10.154, 9.764, 24.278], [6.44, 4.682, 19.146], [0.804, 8.013, 24.699], [0.798, 1.017, 24.7], [4.904, 2.765, 24.278], [7.87, 4.414, 20.977], [0.802, 4.513, 24.699], [5.824, 2.731, 19.39], [3.611, 8.016, 24.641], [3.985, 9.684, 20.655], [10.153, 2.766, 24.276], [9.182, 6.161, 20.551], [6.331, 2.891, 14.784], [1.255, 7.91, 19.365], [6.378, 9.764, 22.879], [8.901, 6.267, 22.69], [8.244, 8.527, 13.376], [4.314, 0.827, 17.187], [6.948, 9.305, 14.057], [4.135, 4.464, 14.917], [9.592, 0.916, 14.124], [3.674, 1.14, 18.776], [7.829, 10.364, 17.152], [2.554, 9.518, 19.248], [2.598, 6.241, 19.016], [3.655, 10.032, 16.556], [0.857, 9.746, 14.974], [9.226, 9.34, 16.632], [8.202, 10.466, 18.851], [3.728, 2.195, 16.316], [8.814, 6.542, 15.18], [3.993, 1.23, 12.191], [8.604, 1.35, 16.774], [7.848, 1.09, 21.032], [1.199, 4.195, 17.295], [8.079, 2.038, 14.734], [6.482, 7.89, 19.323], [5.077, 4.637, 20.691], [7.732, 6.669, 14.056], [1.402, 4.62, 19.324], [10.245, 7.95, 20.807], [9.196, 3.33, 15.497], [0.437, 9.698, 16.652], [3.102, 3.599, 18.845]]}, "run_times": ["melt and quench of 2 cells with the learned potential PET-MAD, 64 runs (172 atoms): 4,335 to 5,712 s each on 4 vCPUs (AMD EPYC).", "r²SCAN relaxation, 128 runs (172 atoms): 114 to 1,247 s each on 16 vCPUs (AMD EPYC, Intel Xeon).", "HSE06 single point, 4 runs (172 atoms): 740 to 2,369 s each on 16 vCPUs (AMD EPYC, Intel Xeon)."]}